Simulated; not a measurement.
{"formula": "RbK2Tl3Br6", "space_group": "C2/m", "property": "effective masses", "method": {"name": "r²SCAN+rVV10 without spin–orbit coupling or phonons, as the bare bands' conductivity masses, averaged over each edge's carriers at 300 K", "program": "The DFT code and BoltzTraP2 26.3.1", "known_error": "Without spin–orbit coupling, masses in compounds of Tl, Pb, Bi, Po or At can be far off, and in our tests on two lead chalcogenides were about four times the measured ones or more."}, "notes": ["A carrier's mass is the harmonic mean over directions.", "The distance to the next band is the least at one k-point, among the states within 0.1 eV of the edge.", "Spin–orbit coupling on its heavy atoms can change the masses markedly.", "Coordinates of k are in the reciprocal axes of the conventional cell.", "The remaining notes are on the crystal's structure and ground state.", "Without spin–orbit coupling, the gap in r²SCAN+rVV10 of a halide of Tl or Pb is typically about 10% too narrow.", "With spin–orbit coupling a gap in r²SCAN+rVV10 is usually too narrow, so it needn't be nearer the real one than the gap without."], "values": {"electron_mass_mₑ": 0.45, "electron_masses_by_direction_mₑ": {"at 21° from [101]": 0.38, "along b": 0.39, "at 20° from [10−1]": 0.69}, "electron_density_of_states_mass_mₑ": 0.45, "effective_density_of_conduction_states_at_300_K_per_cm3": 7.6e+18, "conduction_bottom_at": "zone-boundary point k = (1, 0, −0.5)", "distance_to_the_next_conduction_band_eV": 0.4, "hole_mass_mₑ": 2.9, "hole_masses_by_direction_mₑ": {"at 24° from [10−1]": 1.9, "along b": 3.3, "at 18° from [101]": 4.7}, "hole_density_of_states_mass_mₑ": 2.8, "effective_density_of_valence_states_at_300_K_per_cm3": 1.2e+20, "valence_top_at": "zone-boundary point k = (1, 0, −0.5)", "distance_to_the_next_valence_band_eV": 0.06}, "structure": {"cell": {"a": 20.451, "b": 4.672, "c": 9.407, "beta": 103.56}, "sites": [["Rb", "2a", 0, 0, 0], ["K", "4i", 0.3319, 0, 0.6637], ["Tl", "2c", 0, 0, 0.5], ["Tl", "4i", 0.3344, 0, 0.1678], ["Br", "4i", 0.1682, 0, 0.5815], ["Br", "4i", 0.1703, 0, 0.0916], ["Br", "4i", 0.4959, 0, 0.7433]], "relaxed_in": "r²SCAN+rVV10", "starting_structure": "a calculated one from the Alexandria database"}, "ground_state": {"method": "r²SCAN+rVV10", "program": "dft", "energy_above_hull_meV_per_atom": 22, "magnetic_order": "none"}, "run_times": {"this_property": ["r²SCAN+rVV10 single point with band energies, 5 runs (12 atoms, 24 k-points): from 10 s (bands at 40 k-points) to 57 s (bands at 320 k-points) on 16 vCPUs, summing to 2.1 min.", "r²SCAN+rVV10 single point with band energies (12 atoms, 24 k-points, bands at 5 k-points): 12 s on 4 vCPUs (Intel Xeon).", "BoltzTraP2, band interpolation and Boltzmann transport (12 atoms, 5 bands, 439 irreducible k-points): 28 s on 4 vCPUs (Intel Xeon).", "Together these used 36 vCPU-minutes."]}}